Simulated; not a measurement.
{"formula": "TaNb2Pt3", "space_group": "Pmma", "property": "Bader charges", "method": {"name": "r²SCAN, with Bader's analysis of the density", "program": "our DFT code", "known_error": "In our tests on over 100 crystals, our DFT code's and VASP's mean charges of an element differed by 0.01 e in the median, and by about 0.3 e at most, in perchlorates, where our DFT code's match a calculation with all the electrons."}, "notes": ["A Bader charge is not an oxidation state: in a salt it's usually smaller, and in an alloy it also counts how the atoms share the space.", "Our own script averages the atoms' charges, and gives any maximum of the density on a bond between two like atoms of a non-metal or metalloid to those atoms.", "Electrons between the atoms, as in an electride, count as an atom's unless the density has a maximum there.", "The values leave out spin–orbit coupling."], "values": {"mean_charges_e": {"Ta": 1.3, "Nb": 1.11, "Pt": -1.17}, "mean_basin_volumes_Å3": {"Ta": 13.2, "Nb": 13.2, "Pt": 19.1}}, "structure": {"cell": {"a": 13.905, "b": 2.797, "c": 4.987}, "sites": [["Ta", "2e", 0.25, 0, 0.0046], ["Nb", "4i", 0.0814, 0, 0.3455], ["Pt", "2f", 0.25, 0.5, 0.5027], ["Pt", "4j", 0.0847, 0.5, 0.8452]], "relaxed_in": "r²SCAN", "starting_structure": "a calculated one from the Open Quantum Materials Database"}, "ground_state": {"method": "r²SCAN", "program": "our DFT code", "energy_above_hull_meV_per_atom": 0, "magnetic_order": "none"}, "run_times": {"this_property": ["Our DFT code, r²SCAN single point with Bader charges (12 atoms, 450 k-points): 51 s on 4 vCPUs (AMD EPYC)."]}}